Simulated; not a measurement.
{"formula": "LaMg4Pt2", "space_group": "P4_2/mnm", "property": "plasma frequency and Fermi velocity", "method": {"name": "r²SCAN", "program": "The DFT code and BoltzTraP2 26.3.1", "known_error": "In our tests on 28 metals, its plasma frequencies missed the measured ones by 13% in the median and were mostly too high, most of all in the magnets Fe and FeSn, at 1.7 and 2.6 times the measured."}, "notes": ["BoltzTraP2 interpolated the bands from 3141 irreducible k-points. The sums over the Fermi surface are at 300 K, without spin–orbit coupling. The plasma frequency is Drude's, unscreened. All electrons are taken to have one mean free path λ, which isn't calculated. Correlations that make electrons heavier are left out."], "structure": {"cell": {"a": 8.129, "c": 4.43}, "sites": [["La", "2a", 0, 0, 0], ["Mg", "8i", 0.1635, 0.5874, 0], ["Pt", "4f", 0.2698, 0.2698, 0]], "relaxed_in": "r²SCAN", "starting_structure": "a calculated one from the Alexandria database"}, "values": {"plasma_frequency_eV": 4.21, "rms_fermi_velocity_1e5_m_per_s": 5.43, "resistivity_times_mean_free_path_1e-16_ohm_m2": 16.0, "lowest_plasma_frequency_eV": 3.91, "highest_plasma_frequency_eV": 4.76, "resistivity_times_mean_free_path_along_best_axis_1e-16_ohm_m2": 12.4, "resistivity_times_mean_free_path_along_worst_axis_1e-16_ohm_m2": 18.8}, "ground_state": {"method": "r²SCAN", "program": "dft", "energy_above_hull_meV_per_atom": 11, "magnetic_order": "none"}, "notes_on_the_results": {"notes": ["The plasma frequency is 3.91 eV in the ab plane and 4.76 along c, with a root mean square of 4.21. On their own k-mesh, these sums have 0.48 states per eV and atom at the Fermi level.", "The resistivity times λ is 18.8 × 10⁻¹⁶ Ω m² in the ab plane and 12.4 along c, with a harmonic mean of 16.0."]}, "run_times": {"this_property": ["r²SCAN single point with band energies, 14 runs (14 atoms, 160 k-points): from 9 s (bands at 40 k-points) to 47 s (bands at 1,047 k-points) on 16 vCPUs (AMD EPYC), summing to 5.8 min.", "BoltzTraP2, band interpolation and Boltzmann transport, 6 runs (14 atoms): from 5 s (6 bands, 40 irreducible k-points) to 1.8 min (7 bands, 3,141 irreducible k-points) on 4 vCPUs (AMD EPYC), summing to 2.5 min.", "Together these used 1.7 vCPU-hours."]}}